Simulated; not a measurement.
{"formula": "GaAlAs2", "space_group": "P-4m2", "property": "a calculation that gave no result", "of": {"calculation": "a search for hops in a learned potential", "settings": {"ion": "As", "by": "interstitial"}}, "method": {"name": "a search for hops in a learned potential, for the crystal as relaxed in r²SCAN", "program": "UPET 0.3.1, and the DFT code"}, "notes": ["The remaining notes are on the crystal's structure and ground state.", "The gap in r²SCAN is typically 20 to 30% too narrow, by our tests."], "structure": {"cell": {"a": 4.013, "c": 5.668}, "sites": [["Ga", "1a", 0, 0, 0], ["Al", "1c", 0.5, 0.5, 0.5], ["As", "2g", 0, 0.5, 0.2507]], "relaxed_in": "r²SCAN", "starting_structure": "an ordered model of a disordered alloy, made by putting other elements into a structure from the Materials Project or the Crystallography Open Database and relaxing it with the learned potential PET-OMat"}, "ground_state": {"method": "r²SCAN", "program": "dft", "energy_above_hull_meV_per_atom": 4, "magnetic_order": "none"}, "notes_on_the_results": {"notes": ["No barrier is given for interstitial As, since the search in the learned potential failed to reach the saddle of a hop that may decide the barrier, and a second search, in PET-OMat, gave no sound path either. So DFT had no sound path to calculate. The search ran in the learned potential PET-MAD, in a supercell of 64 atoms that repeats every 11.4 Å, with the crystal's lattice held. The interstitial and its saddles were then relaxed again in a cell of 320 atoms (21.2 Å), whose energies are given. The potential has no notion of charge. The interstitial can rest in several forms. Form A is a pair of As atoms 2.38 Å apart that share one As site. Form B, which is 0.35 eV higher, is a pair of As atoms 2.36 Å apart that share one As site. Form C, which is 0.47 eV higher, is at (0.21, 0.15, 0.24), with 1 As at 2.31 Å and 1 Ga at 2.31 Å. Form D, which is 0.56 eV higher, is at (0.50, 0.08, 0.47), with 1 As at 2.29 Å and 2 Al at 2.31 to 2.52 Å. Energies are counted from the interstitial's lowest form. The interstitial's lowest hops are one from form A to form C, in which 2 atoms move together, by 1.27 and 1.03 Å, with its saddle at 0.49 eV; one from form B to form C, in which 2 atoms move together, by 1.52 and 1.27 Å, at 0.59 eV; one from form B to form C, in which 2 atoms move together, by 1.35 and 1.25 Å, at 0.59 eV; one from form B to form C, in which 2 atoms move together, by 2.21 and 1.25 Å, at 0.59 eV; one from form A to form B, in which 3 atoms move together, by 1.98, 1.27 and 1.27 Å, at 0.66 eV. Of 40 candidate hops, 18 were followed to a saddle. As the potential relaxes them, without DFT, the hops that it followed to a saddle cross the crystal along a, or along a like direction in a separate row at 0.66 eV, which fails a check and may be far off. That figure doesn't count as a value. Halfway along, and roughly relaxed by the potential in the smaller cell, one hop whose saddle wasn't reached lies at 0.26 eV (though its saddle is probably over 0.47). The search broke down there, so that is no result. Its band had its highest image at 19.07 eV when given up, which is no result either. The search was then repeated with PET-OMat as the potential. As the potential relaxes them, without DFT, the hops that it followed to a saddle cross the crystal along a, or along a like direction in a separate row at 0.33 eV. That figure doesn't count as a value. As the potential relaxes it, a form of the interstitial has equivalent places 0.7 Å apart, which the search counts as one. No saddle was sought for the step between them, so if the path needs that step, the barrier may be higher. Every barrier, place, length and energy here, but the perfect crystal's, comes from structures that the learned potential relaxed and DFT didn't. Fixed settings of the search for hops, unless a run says otherwise: BFGS relaxes the defect's forms to 0.015 eV/Å or for 150 steps, whichever comes first. A band starts with 5 to 9 images between its ends, and has springs of 1 eV/Å² and the improved tangent. FIRE moves it to 0.3 eV/Å or for 25 steps, and then, with its top image climbing and looser limits for the others, to 0.04 eV/Å or for 80 steps. A band that passes a resting place is split there. A top image that hasn't settled is then moved on its own, by BFGS. A hop is given up if its ends relax to other places, if over 0.12 eV/Å is left on its top image, or if an atom jumps over 2.2 Å between images. In a larger cell BFGS relaxes each form and saddle to 0.01 eV/Å or for 110 steps, with a saddle kept from moving along its band. Any band still running 120 minutes into the search is stopped, and so is any relaxation at 180 minutes. Within one search, any second potential only recalculates the energies, with no atom moved, and its figures aren't given here.", "In hindsight, the atoms don't move in step in the hops whose moves are 1.52 and 1.27 Å; and 1.35 and 1.25 Å, though they're said to move together. At the top of each path, at least one of them has under a third of the fastest one's pace, for the length of its move."]}, "run_times": {"this_calculation": ["The learned potential PET-MAD, relaxations and nudged elastic bands for an interstitial's hops (65 atoms, at least 18 paths, minima and saddles relaxed again with 321 atoms): 62 min on 16 vCPUs (Intel Xeon).", "The learned potential PET-OMat, relaxations and nudged elastic bands for an interstitial's hops (65 atoms, at least 25 paths, minima and saddles relaxed again with 321 atoms): 34 min on 16 vCPUs (Intel Xeon).", "Together these used 26 vCPU-hours."]}}